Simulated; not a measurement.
{"film": "amorphous In–Ga oxide (In:Ga = 1:1)", "defect": "two H in an oxygen vacancy", "method": "Plane-wave PAW DFT in VASP 6.6.1, with the potentials In_d, Ga_d_GW, Zn, O and H, at 450 eV, in a periodic amorphous cell of about 72 metal atoms, made self-consistent at the one k-point (¼, ¼, ¼). Each run begins with a rough one in PBEsol, which in a charged cell gives a BRMIX warning, as it starts from neutral atoms. Every run is a single point at a structure that r²SCAN relaxed in our DFT code, in a cell that a learned potential had quenched. A defect's structure is a minimum from a search about one site. It needn't be the lowest there, nor its charge the stable one. The cell has one defect for about 100 O, and a uniform background cancels any charge. Its O are matched to the perfect film's by the least movement, which also names any vacant site, and a distance from the defect is from the nearest of that site and its H. r²SCAN and LAK are meta-GGAs, and HSE06 is a screened hybrid. A quadrupole coupling, as NMR sees it, is C_Q = eQV_zz/h, where V_zz is the largest principal value in size of the electric field gradient at the nucleus, with the atoms at rest and no spin. η is that tensor's asymmetry, from 0 to 1, and near 1 the sign of C_Q means little. Q is 2.85783 for ²H, −25.58 for ¹⁷O, 772 for ¹¹⁵In, 107 for ⁷¹Ga and 122 for ⁶⁷Zn, in mb (Pyykkö, Mol. Phys. 116, 1328, 2018), the last good to 8%. The cores are frozen, so their polarisation is left out. The atoms described are any H, any hydroxyl's O, the nearest metal to any H on metal and, where electrons are trapped, the nearby metal or pair of metals whose spheres gain most s electrons in r²SCAN. Beside an H, those must also match the metals that hold the electrons in our DFT code. If that leaves no O or no metal, the most changed one is added, which is that within 4 Å whose 1s level the defect moves most, up or down. In, Ga and Zn count as bonded to O within 2.65, 2.35 and 2.5 Å, and to H within 2.45, 2.2 and 2.25, and H to O within 1.3.", "film's_making": "The film is modelled by 8 cubic, periodic and stoichiometric cells of 180 atoms, with no surface and no hydrogen of their own. A learned potential cooled each from a melt, at 10 K/ps from 1,900 to 700 K, at no pressure. r²SCAN relaxed the cells to zero pressure, though a cube keeps a shear stress of about 1 GPa, and aged them: it put a vacancy (neutral, and +2) or a proton at each O, or a hydride beside each metal atom, relaxed, undid that and relaxed again, and kept any form that was over 0.04 eV lower with no O–O or metal–metal bond. A wider search can still find lower ones. A sputtered or ALD film isn't made so, and its structure may differ.", "known_errors": "Against PySCF's r²SCAN with all electrons in 11 small molecules, the gradients at In, Ga and Zn were on average 10 to 12% too small with the usual potentials, and 2 to 4% with semicore ones, which free the next s and p shells. With either they were about 4% too small at O, and 3% too large at H. In four cells of amorphous InGaZnO₄, semicore potentials raised In's by 10%, Ga's by 9% and Zn's by 4%. No value here is corrected for that. In five defects' cells with the usual potentials, a cutoff of 600 eV or four k-points moved an element's in r²SCAN by under 1% on average. No larger cell was tried, and no second code has repeated a film.", "lab_check": "Against seven measured couplings of Zn, Ga and O in crystalline oxides and hydroxides, r²SCAN's median miss was 20%, which misses our bar of 15%, LAK's 20% and HSE06's 18%. r²SCAN's were 20 to 26% too small at three Ga, 43% at the one Zn, and up to 17% too large at three O. With semicore potentials, which we tried afterwards, its median miss was 18%. We found none at In or H, or in a film.", "series": "Quadrupole couplings: pairs of H in oxygen vacancies in amorphous In–Ga oxide (In:Ga = 1:1)", "cell": {"name": "cell 2, site 133", "atoms_with_no_defect": "In36 Ga36 O108", "side_Å": 13.21, "film's_density_g/cm³": 6.02}, "charge": "0", "hydrogen_is": "two H on metals", "metals_about_the_vacant_site_in_the_perfect_film": "InGa2", "atoms_within_4_Å_of_the_defect_or_described_below,_by_their_numbers_in_this_cell,_xyz_in_Å": "the vacant site: -0.50 -0.76 -0.73; H 179: 0.00 0.00 0.00; H 180: -0.95 -1.45 -1.59; Ga 50: -0.83 -2.75 -0.63; Ga 61: 0.06 -0.09 -2.47; In 10: -1.70 0.95 -0.03; In 12: 1.38 0.52 1.53; O 136: -1.61 0.80 -2.32; O 147: -0.31 1.87 1.65; O 85: 0.99 -3.13 -0.73; O 100: -1.07 -4.15 -1.88; O 93: 1.63 -1.14 -2.40; O 144: -3.37 -1.92 -3.03; O 134: -3.52 -0.29 -0.85; O 120: -1.62 -2.86 0.98; Ga 37: -3.19 -0.08 -2.93; O 141: 0.92 1.66 -2.28; O 99: -2.04 -0.30 2.16; O 168: 2.67 -1.05 0.85; O 156: -0.03 -0.50 -4.30; O 164: -1.04 2.89 -0.91; Ga 55: 2.46 -2.02 -0.82; O 91: 2.75 1.80 0.35; O 178: 0.37 -0.55 3.24; In 24: 0.91 -2.38 -4.33; Ga 54: -1.10 0.99 3.15; Ga 60: 2.21 2.61 -1.29; Ga 56: 0.77 -4.73 -1.87; In 26: -4.58 -2.27 -1.23; In 31: -1.06 -2.20 2.97; Ga 59: -0.72 2.64 -2.74; O 131: -1.01 -2.92 -5.20; O 172: -3.66 -4.14 -0.76; Ga 51: -2.75 -4.94 -2.13", "nuclei": [{"nucleus": "²H of atom 179", "is": "an H on metal", "neighbours_(and_how_many_O_each_metal_has)": "In at 1.95 Å (6 O), In at 2.13 Å (5 O); nearest O at 2.51 and 2.93 Å", "C_Q_MHz": {"r²SCAN": 0.028, "LAK": 0.029, "HSE06": 0.029}, "η": {"r²SCAN": 0.78, "LAK": 0.8, "HSE06": 0.74}}, {"nucleus": "²H of atom 180", "is": "an H on metal", "neighbours_(and_how_many_O_each_metal_has)": "Ga at 1.63 Å (3 O), Ga at 1.91 Å (4 O); nearest O at 2.45 and 2.70 Å", "C_Q_MHz": {"r²SCAN": 0.079, "LAK": 0.082, "HSE06": 0.082}, "η": {"r²SCAN": 0.09, "LAK": 0.09, "HSE06": 0.09}}, {"nucleus": "¹⁷O of atom 136", "is": "the most changed O within 4 Å", "neighbours_(and_how_many_O_each_metal_has)": "Ga at 1.89 Å (4 O), Ga at 1.92 Å (5 O), Ga at 2.08 Å (5 O), In at 2.30 Å (6 O)", "from_the_defect_Å": 2.45, "in_the_perfect_film": "Ga at 1.87 Å (5 O), Ga at 1.99 Å (5 O), Ga at 2.00 Å (5 O), In at 2.30 Å (6 O)", "moved_from_there_Å": 0.18, "in_the_perfect_film_in_r²SCAN": {"C_Q_MHz": 3.39, "η": 0.8}, "C_Q_MHz": {"r²SCAN": -2.95, "LAK": -2.87, "HSE06": -3.01}, "η": {"r²SCAN": 0.91, "LAK": 0.92, "HSE06": 0.88}}, {"nucleus": "¹¹⁵In of atom 10", "is": "the nearest metal to an H on metal", "neighbours": "O at 2.13, 2.22, 2.30, 2.36, 2.36 and 2.54 Å; H at 1.95 Å; nearest metal Ga at 3.19 Å", "from_the_defect_Å": 1.95, "in_the_perfect_film": "O at 2.17, 2.18, 2.21, 2.21, 2.22 and 2.30 Å; nearest metal Ga at 3.07 Å", "moved_from_there_Å": 0.16, "in_the_perfect_film_in_r²SCAN": {"C_Q_MHz": 190, "η": 0.35}, "C_Q_MHz": {"r²SCAN": -193, "LAK": -194, "HSE06": -202}, "η": {"r²SCAN": 0.26, "LAK": 0.27, "HSE06": 0.27}}, {"nucleus": "⁷¹Ga of atom 50", "is": "the nearest metal to an H on metal", "neighbours": "O at 1.80, 1.86 and 1.89 Å; H at 1.63 Å; nearest metal Ga at 2.83 Å", "from_the_defect_Å": 1.63, "in_the_perfect_film": "O at 1.80, 1.85, 1.88 and 1.93 Å; nearest metal Ga at 2.87 Å", "moved_from_there_Å": 0.26, "in_the_perfect_film_in_r²SCAN": {"C_Q_MHz": -21.9, "η": 0.99}, "C_Q_MHz": {"r²SCAN": -19.4, "LAK": -19.7, "HSE06": -20.5}, "η": {"r²SCAN": 0.74, "LAK": 0.72, "HSE06": 0.69}}], "other_atoms_within_4_Å": {"columns": "the atom (and its neighbours), its distance from the defect in Å, C_Q in MHz in the perfect film in r²SCAN, the same here in r²SCAN, LAK and HSE06, and η here in r²SCAN", "rows": ["Ga 61 (4 O and 1 H, was 5 O) 1.91 14.0 -20.5 -20.7 -21.5 0.81", "In 12 (5 O and 1 H, was 5 O) 2.13 -225 -154 -152 -165 0.44", "O 147 (In3Ga, was In2Ga) 2.51 2.88 1.93 1.86 1.93 0.89", "O 85 (Ga3) 2.70 5.43 5.99 5.69 6.12 0.28", "O 100 (Ga3) 2.72 4.33 4.25 3.86 4.53 0.50", "O 93 (In2Ga2) 2.72 -0.69 -1.71 -1.67 -1.71 0.72", "O 144 (In2Ga) 2.86 4.73 5.16 4.74 5.40 0.29", "O 134 (In3Ga) 2.92 3.07 2.79 2.63 2.96 0.41", "O 120 (In2Ga) 2.93 5.72 5.82 5.44 6.09 0.92", "Ga 37 (5 O) 2.95 15.1 -11.4 -11.6 -11.9 0.77", "O 141 (Ga3) 2.96 5.46 5.52 5.27 5.67 0.56", "O 99 (In3Ga, was In2Ga) 2.98 -2.65 2.31 2.26 2.35 0.54", "O 168 (In3Ga) 2.99 3.00 2.82 2.58 2.96 0.58", "O 156 (In2Ga2) 3.01 3.45 3.23 3.05 3.36 0.08", "O 164 (InGa2) 3.20 4.44 4.39 4.09 4.60 0.73", "Ga 55 (5 O) 3.22 21.1 -19.0 -19.1 -19.6 0.99", "O 91 (In2Ga2) 3.31 -3.11 -3.30 -3.20 -3.38 0.41", "O 178 (In3Ga) 3.31 -2.42 -2.11 -1.91 -2.31 0.83", "In 24 (5 O) 3.44 -223 -250 -248 -265 0.41", "Ga 54 (5 O) 3.48 -24.2 -24.9 -25.2 -25.9 0.40", "Ga 60 (4 O) 3.66 -10.1 -9.0 -9.0 -9.5 0.74", "Ga 56 (5 O) 3.71 19.3 16.5 16.5 17.0 0.09", "In 26 (6 O) 3.74 -172 -165 -163 -175 0.88", "In 31 (6 O) 3.85 -196 126 124 134 0.76", "Ga 59 (5 O) 3.87 30.1 33.3 33.5 34.4 0.29", "O 131 (In3Ga) 3.90 -2.53 -2.55 -2.34 -2.72 0.29", "O 172 (In2Ga) 3.91 5.12 5.09 4.78 5.30 0.54", "Ga 51 (4 O) 3.97 26.9 28.4 28.3 29.3 0.90"]}, "run_times": ["r²SCAN ground state, with core levels and field gradients, in VASP, 2 runs (180 to 181 atoms): 407 to 673 s each on 16 vCPUs (AMD EPYC).", "LAK ground state, with core levels and field gradients, in VASP (181 atoms): 1,024 s on 16 vCPUs (AMD EPYC).", "HSE06 ground state, with core levels and field gradients, in VASP (181 atoms): 3,325 s on 16 vCPUs (Intel Xeon)."]}